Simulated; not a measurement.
{"formula": "BiPt3O8", "space_group": "P6_3mc", "property": "relaxed structure and formation energy", "method": {"name": "r²SCAN", "program": "our DFT code", "known_error": "On oxides and halides in our tests, it missed measured formation enthalpies by 0.07 eV per atom and volumes by 1% on average. Its competing phases and elements may have used any of our builds. Put on one zero, their energies agreed within 0.13 meV per atom in nine of ten, but about one magnetic run in fifty ended in another state."}, "notes": ["A learned potential took the relaxation's first steps, and DFT finished it. No distortion of lower symmetry was looked for, except any that an order of spins or orbitals brings, so the crystal may be unstable against one.", "The values with spin–orbit coupling rest on a further run, with no atom moved. All the others leave it out. In our tests on six compounds, our DFT code and VASP differed by 0.01 eV per atom on average in the coupling's effect on the formation energy.", "The hull is built from a list of measured and predicted phases of these elements, in the same method. Most of those were relaxed by a learned potential and then loosely by DFT, which in a few left the potential's cell as it was.", "In our tests the cohesive energies of 22 transition metals missed by 0.4 eV per atom on average, and a compound carries its elements' errors in proportion.", "Without spin–orbit coupling, which lowers free atoms of Tl, Pb, Bi and Po, the cohesive energy is too high.", "A label such as O1 counts that element's sites, in the structure's order.", "The formation energy is relative to rhombohedral Bi, fcc Pt and O₂ molecules.", "Our list of phases has no other structure of this formula, so none was compared."], "caution": "Some of these results are doubtful; see the notes after them.", "values": {"formation_energy_eV_per_atom": -0.699, "energy_above_hull_meV_per_atom": 83, "cohesive_energy_eV_per_atom": 4.2, "band_gap_eV": 0.0, "states_at_fermi_level_per_eV_per_atom": 0.19, "unenhanced_sommerfeld_coefficient_mJ_per_K2_per_mol_of_atoms": 0.45, "density_g_per_cm3": 9.43, "volume_Å3_per_atom": 13.53, "magnetic_order": "none", "formation_energy_with_spin_orbit_eV_per_atom": -0.683, "band_gap_with_spin_orbit_eV": 0.0, "states_at_fermi_level_with_spin_orbit_per_eV_per_atom": 0.18, "dimensions_of_bonding": 3, "is_polar": true, "nearest_neighbours_Å": {"Pt–O": 2.0, "Bi–O": 2.22}, "neighbours": {"Bi": "6 O (3 at 2.22 and 3 at 2.38 Å) [BiO₆ octahedron, angles 71 to 103°]", "Pt": "6 O at 2.00 to 2.04 Å [PtO₆ octahedron, angles 79 to 101°]", "O1": "3 Pt at 2.04 Å", "O2": "3 Pt at 2.03 Å", "O3": "2 Pt at 2.01 Å (102° apart) and 1 Bi at 2.22 Å", "O4": "2 Pt at 2.00 Å (101° apart) and 1 Bi at 2.38 Å"}, "shortest_distances_of_other_pairs_Å": {"Pt–Pt": 3.1, "Bi–Pt": 3.34}, "lowest_mixture_of_other_formulas": [{"formula": "PtO2", "space_group": "Pnnm", "share_of_atoms": 0.5, "formation_energy_eV_per_atom": -0.625, "structure_is_from": "the Materials Project"}, {"formula": "Bi3Pt3O11", "space_group": "Pn-3", "share_of_atoms": 0.472, "formation_energy_eV_per_atom": -0.992, "structure_is_from": "the Materials Project"}, {"formula": "O2", "space_group": "C2/m", "share_of_atoms": 0.028, "formation_energy_eV_per_atom": -0.028, "structure_is_from": "the Materials Project"}], "energy_above_that_mixture_meV_per_atom": 83}, "structure": {"cell": {"a": 6.219, "c": 9.694}, "sites": [["Bi", "2b", "1/3", "2/3", 0], ["Pt", "6c", 0.1674, 0.8326, 0.2912], ["O", "2a", 0, 0, 0.1935], ["O", "2b", "1/3", "2/3", 0.3906], ["O", "6c", 0.1463, 0.8537, 0.9027], ["O", "6c", 0.4818, 0.5182, 0.1821]], "relaxed_in": "r²SCAN", "before_relaxation": {"source": "a calculated one from the Alexandria database", "space_group": "P6_3mc", "cell": {"a": 6.301, "c": 9.89}, "sites": [["Bi", "2b", "1/3", "2/3", 0], ["Pt", "6c", 0.1674, 0.8326, 0.2893], ["O", "2a", 0, 0, 0.1924], ["O", "2b", "1/3", "2/3", 0.3879], ["O", "6c", 0.1465, 0.8535, 0.8999], ["O", "6c", 0.4819, 0.5181, 0.1808]]}}, "notes_on_the_results": {"notes": ["The states at the Fermi level are averaged over about 0.1 eV. Its bands overlap so little that this average may be what gives it most of them, so they and the Sommerfeld coefficient are only rough.", "Through its 6 O, Bi shares edges with 3 Pt, and corners with 6 Pt. Through its 6 O, Pt shares edges with 1 Bi and 4 Pt, and corners with 2 Bi.", "The relaxed crystal is itself among the listed phases, one from Alexandria.", "No lower state came from starting with parallel or opposed spins.", "It has no gap, as the valence and conduction bands overlap, by at least 0.15 eV.", "With spin–orbit coupling it has no gap, as the valence and conduction bands overlap by at least 0.17 eV. Without it there is none, as they overlap by at least 0.15 eV. The two overlaps come from different k-points, so a change in them needn't all be the coupling's.", "Its bands, in r²SCAN, touch or overlap only slightly, and that functional can close a real gap."]}, "run_times": {"relaxation_and_ground_state": ["The learned potential PET-MAD, first guess at the structure, which DFT may not use (24 atoms): 12 s on 4 vCPUs (Intel Xeon).", "Our DFT code, r²SCAN single point, 6 runs (24 atoms): from 11 s (75 k-points, light settings) to 28 s (144 k-points) on 4 vCPUs (AMD EPYC), summing to 2.0 min.", "Our DFT code, r²SCAN single point, 6 runs: from 13 s (24 atoms, 320 k-points) to 37 s (24 atoms, 75 k-points, spin-polarised, light settings) on 16 vCPUs, summing to 2.2 min.", "Our DFT code, r²SCAN relaxation (24 atoms, 75 k-points, 7 steps): 13 s on 16 vCPUs (AMD EPYC).", "Our DFT code, r²SCAN single point with band energies, 3 runs (24 atoms, 196 k-points): from 13 s (bands at 8 k-points) to 47 s (bands at 223 k-points) on 16 vCPUs, summing to 92 s.", "Our DFT code, r²SCAN single point with density of states (24 atoms, 75 k-points, 600-point k-mesh for the density of states): 19 s on 16 vCPUs (AMD EPYC).", "Our DFT code, r²SCAN+SOC single point with density of states (24 atoms, 75 k-points, 600-point k-mesh for the density of states): 3.3 min on 16 vCPUs (AMD EPYC).", "Our DFT code, r²SCAN+SOC single point with band energies (24 atoms, 75 k-points, bands at 10 k-points): 22 s on 16 vCPUs (AMD EPYC).", "Together these used 2.3 vCPU-hours."]}}